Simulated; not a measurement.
{"formula": "SrMnGaP", "space_group": "P4/nmm", "property": "plasma frequency and Fermi velocity", "method": {"name": "r²SCAN+rVV10", "program": "The DFT code and BoltzTraP2 26.3.1", "known_error": "In our tests on 28 metals, its plasma frequencies missed the measured ones by 13% in the median and were mostly too high, most of all in the magnets Fe and FeSn, at 1.7 and 2.6 times the measured."}, "notes": ["BoltzTraP2 interpolated the bands from 5066 irreducible k-points. The sums over the Fermi surface are at 300 K, without spin–orbit coupling. The plasma frequency is Drude's, unscreened. All electrons are taken to have one mean free path λ, which isn't calculated. Correlations that make electrons heavier are left out.", "These are the figures of the magnetic order that is given, and can change much with that order.", "The remaining notes are on the crystal's structure and ground state.", "r²SCAN+rVV10 can give a metal moments that are too large, or that the real one lacks, and can choose the wrong order."], "values": {"plasma_frequency_eV": 4.78, "rms_fermi_velocity_1e5_m_per_s": 6.44, "resistivity_times_mean_free_path_1e-16_ohm_m2": 19.2, "lowest_plasma_frequency_eV": 0.67, "highest_plasma_frequency_eV": 5.83, "resistivity_times_mean_free_path_along_best_axis_1e-16_ohm_m2": 13.3, "resistivity_times_mean_free_path_along_worst_axis_1e-16_ohm_m2": 189}, "structure": {"origin_choice": 2, "cell": {"a": 3.901, "c": 11.581}, "sites": [["Sr", "2c", 0.25, 0.25, 0.2569], ["Mn", "2a", 0.75, 0.25, 0], ["Ga", "2b", 0.75, 0.25, 0.5], ["P", "2c", 0.25, 0.25, 0.8762]], "relaxed_in": "r²SCAN+rVV10", "starting_structure": "a calculated one from the Alexandria database"}, "ground_state": {"method": "r²SCAN+rVV10", "program": "dft", "energy_above_hull_meV_per_atom": 124, "magnetic_order": "antiferromagnetic"}, "notes_on_the_results": {"notes": ["The plasma frequency is 5.83 eV in the ab plane and 0.67 along c, with a root mean square of 4.78. On their own k-mesh, these sums have 0.46 states per eV and atom at the Fermi level.", "The resistivity times λ is 13.3 × 10⁻¹⁶ Ω m² in the ab plane and 189 along c, with a harmonic mean of 19.2."]}, "run_times": {"this_property": ["r²SCAN+rVV10 single point with band energies, 17 runs (8 atoms, 486 k-points, spin-polarised): from 26 s (bands at 300 k-points) to 96 s (bands at 844 k-points) on 16 vCPUs, summing to 15 min.", "BoltzTraP2, band interpolation and Boltzmann transport, 5 runs (8 atoms, 12 bands): from 10 s (56 irreducible k-points) to 37 s (1,836 irreducible k-points) on 4 vCPUs (AMD EPYC), summing to 88 s.", "BoltzTraP2, band interpolation and Boltzmann transport (8 atoms, 12 bands, 5,066 irreducible k-points): 2.5 min on 32 vCPUs (AMD EPYC).", "Together these used 5.3 vCPU-hours."]}}